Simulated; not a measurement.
{"step": "Pt(MeCp)(CH3)3* → Pt(CH3)3* + (MeCp)*", "abbreviations": {"MeCp": "methylcyclopentadienyl, C6H7"}, "face": "PtSi(011)", "about": "Part of a network of reactions for the thermal atomic layer deposition of PtSi on itself. The slab was cut from the crystal at rev-vdW-DF2's lattice (a = 5.657, b = 3.626, c = 5.967 Å), and is 8.2 Å thick, with its lowest 50% of atoms held and Si outermost. In rev-vdW-DF2 it had the lowest surface energy of 37 endings of 9 low-index faces that aren't polar, each in its smallest cell, at chemical potentials midway between those of the film's equilibria with its two neighbouring solids. In rev-vdW-DF2's tests of this slab with Cl, CO and an adatom, a finer k-mesh than the energies' moved an energy of adsorption by up to 0.02 eV (1.4%), and more held layers by 0.11 eV (9.7%), where the percentages are of those energies' mean size.", "method": "Plane-wave PAW DFT in our DFT code. rev-vdW-DF2 made the structures and vibrations, from starts that learned potentials proposed, and r²SCAN+rVV10, optB88-vdW and RPBE are single points on those structures. optB88-vdW is close kin to rev-vdW-DF2, so their agreement shows little, and RPBE has no dispersion, so it binds large fragments too weakly. A star marks what is adsorbed. Each fragment is alone in its cell on a clean face, where a film that grows is crowded and rough. Energies are electronic, with no zero-point energy unless they say so. The slab is Pt48Si48, with its lowest 48 atoms held, in a cell of 1.58 nm² by 27.5 Å, with a dipole correction. Its k-mesh is 2×2 shifted for structures and 2×2 shifted for energies, which are extrapolated from a Gaussian smearing of 0.2 eV. Each energy had a search for lower electronic states. rev-vdW-DF2's also tested for a magnet, and the other methods have spin only where it found one. Wavenumbers are with the slab held still, so by the reduced mass the stretch of a bond to one of its atoms is too low, by up to about half where that atom is much the lighter. Reactants and products are each at their lowest found, and apart, from runs that aren't among those timed here. For a metal complex that any cycle doses, a whole silane, H2, O2, O3 and N2O, that is only among the forms in which it lands from the gas. Free molecules and solids were relaxed in rev-vdW-DF2 too, in cells and meshes of their own, and each method has one cutoff for them and the slab. Atoms count as bonded within 1.22 times the sum of their covalent radii plus 0.1 Å, and hollows of different stacking aren't told apart.", "search": "The learned potential PET-MAD began 32 scans, and refined the lowest, which it also tried at 24 other places. Another learned potential climbed from 32 copies of the lowest tops. DFT tried 3 of the lowest paths, and a lower one may exist. Moves between sites and conformers are taken to be faster than the step. One calculator jumped between all these structures, which is the likely cause of any warning on its trajectory's energy.", "known_errors": ["Against 15 barriers of small molecules on Ru, Rh, Ir and NiAl, derived from measurements (three are those of functionals that match molecular beams, one of them RPBE), the mean absolute error was 0.41 eV (46% of the mean size) in rev-vdW-DF2, 0.50 (55%) in r²SCAN+rVV10, 0.35 (39%) in optB88-vdW and 0.16 (18%) in RPBE. On average rev-vdW-DF2 put the 7 from the gas 0.56 eV (77%) too low, the 5 splittings on the surface 0.29 eV (31%) too low and the 3 recombinations 0.28 eV (22%) too high. In rev-vdW-DF2, 29 differences between them of over 0.2 eV (0.87 on average) were 58% off, and 86% had the right sign. So rev-vdW-DF2 missed our pass mark (0.2 eV and 25%, with differences under 50% off and 85% right in sign). RPBE met it. Trends between faces are barely tested. No measured case had a halogen, a precursor or a large ligand, or was on Mo or a silicide.", "In all 26 whole reactions that were checked against tabulated enthalpies (of metal halides, carbonyls and RuO₄), all four methods put the way from the gaseous precursor to the film too far uphill, by a mean 1.6 to 1.9 eV a molecule (47% to 57% of the mean size). Their spread doesn't show this error, and how it's shared among the steps is unknown.", "A random 162 steps were searched again on PET-MAD alone, about three times as hard and from another seed. In rev-vdW-DF2 its top was over 0.1 eV lower (about 14% of a typical barrier) in 24, and that much higher in 11. Only 10 of the lower ones were converged saddles that lead to the products, and those were at most 0.5 eV lower.", "As a test of the program alone, VASP made r²SCAN+rVV10 single points on the same structures for 1099 steps of smaller fragments without spin. Its barriers differed from our DFT code's by a mean 0.004 eV (0.6% of their mean size), and by at most 0.03."], "outcome": "The top is a saddle that was converged on DFT's forces, with a negative curvature along its mode. DFT relaxations from its two sides gave the structures before and after it. Those could stop at 0.05 eV/Å, so either may be a shelf and no true minimum.", "top_above_the_reactants_eV": {"rev-vdW-DF2": 0.78, "r²SCAN+rVV10": 0.76, "optB88-vdW": 0.8, "RPBE": 0.99, "range": "0.23 eV, 28% of their mean size (0.04 eV without RPBE)"}, "top_above_the_free_molecule_eV": {"rev-vdW-DF2": -0.24, "r²SCAN+rVV10": -0.49, "optB88-vdW": -0.31, "RPBE": 1.05, "range": "1.54 eV, 295% of their mean size (0.25 eV without RPBE)", "signs": "differ, but only by RPBE's"}, "reaction_energy_eV": {"rev-vdW-DF2": -1.91, "r²SCAN+rVV10": -2.21, "optB88-vdW": -1.79, "RPBE": -1.54, "range": "0.67 eV, 36% of their mean size (0.42 eV without RPBE)", "signs": "agree"}, "rates": {"about": "By transition-state theory, at kT/h over the highest in free energy of the top and the two sides, with no tunnelling, diffusion or count of equivalent paths. Where two fragments meet, a constant is per site, and is to be multiplied by both coverages. The adsorbate's atoms vibrate harmonically on a rigid slab, with imaginary modes and those under 50 cm⁻¹ raised to that, which understates the entropy of what is loosely bound.", "°C": [200, 300, 400], "forward": {"rev-vdW-DF2_zero_point_change_to_the_top_eV": -0.14, "rev-vdW-DF2_prefactor_over_the_top_at_300_°C_per_s": "6.8e+11", "log10_rate_constant_per_s": {"rev-vdW-DF2": [4.9, 6.2, 7.0], "r²SCAN+rVV10": [5.1, 6.3, 7.2], "optB88-vdW": [4.7, 6.0, 6.9], "RPBE": [2.8, 4.4, 5.5], "range": [2.3, 1.9, 1.7], "range_without_RPBE": [0.4, 0.3, 0.3]}}, "backward": {"rev-vdW-DF2_zero_point_change_to_the_top_eV": -0.09, "rev-vdW-DF2_prefactor_over_the_top_at_300_°C_per_s": "1.2e+12", "log10_rate_constant_per_s": {"rev-vdW-DF2": [-15.7, -10.8, -7.4], "r²SCAN+rVV10": [-18.7, -13.3, -9.5], "optB88-vdW": [-14.7, -10.0, -6.7], "RPBE": [-13.9, -9.4, -6.2], "range": [4.8, 3.9, 3.3], "range_without_RPBE": [4.0, 3.3, 2.8]}}, "from_the_gas": {"about": "Of an ideal gas that is trapped at every collision, and then either leaves or takes this step, on 15 sites a nm².", "collisions_per_site_and_s_at_10_Pa": [4500.0, 4100.0, 3800.0], "log10_chance_per_collision": {"rev-vdW-DF2": [-3.2, -3.6, -3.9], "r²SCAN+rVV10": [-0.6, -1.4, -2.0], "optB88-vdW": [-2.3, -2.9, -3.3], "RPBE": [-16.9, -15.0, -13.6], "range": [16.3, 13.6, 11.6], "range_without_RPBE": [2.6, 2.2, 1.9]}}}, "in_rev-vdW-DF2": {"apart": {"Pt(MeCp)(CH3)3*": "C to 1 Si", "Pt(CH3)3*": "Pt to 2 Pt and 2 Si", "(MeCp)*": "C to 1 Si (×2); C to 1 Pt"}, "along_the_path": {"before": {"eV_against_the_top_on_the_structures_mesh": -0.55, "parting_Pt1–C21_Å": 2.15, "bonded": "C to 1 Si (×2)"}, "top": {"eV_against_the_top_on_the_structures_mesh": 0.0, "parting_Pt1–C21_Å": 2.83, "bonded": "C to 1 Si (×2); C to 1 Pt"}, "after": {"eV_against_the_top_on_the_structures_mesh": -3.39, "parting_Pt1–C21_Å": 4.4, "bonded": "Pt to 2 Pt and 2 Si; C to 1 Si (×3); C to 1 Pt"}}, "at_the_top": {"bonds_to_the_slab_Å": {"C19–Si(s)": [1.93], "C21–Pt(s)": [2.29], "C23–Si(s)": [1.96]}, "own_bonds_Å": {"Pt1–C2": 2.04, "Pt1–C6": 2.13, "Pt1–C10": 2.02, "C14–C18": 1.49, "C18–C19": 1.5, "C19–C21": 1.54, "C21–C23": 1.53, "C18–C25": 1.35, "C23–C25": 1.49}, "bader_charge_e": -1.05, "bader_charges_e": {"Pt1": 0.25, "C2": -0.11, "C6": -0.21, "C10": -0.06, "C14": 0.03, "C18": -0.02, "C19": -0.58, "C21": -0.14, "C23": -0.53, "C25": -0.04}, "work_function_eV": {"clean": 5.07, "with_it": 4.37}, "d_band_centre_of_the_bonded_atoms_when_clean_eV": -3.52, "largest_move_of_a_slab_atom_Å": 0.12, "wavenumbers_cm-1": "52i 25 39 68 72 82 104 105 129 137 152 161 168 174 193 208 241 263 321 336 367 433 520 563 591 628 651 667 725 735 777 792 804 811 820 828 844 885 888 912 961 978 989 1018 1026 1117 1159 1170 1207 1215 1222 1280 1286 1352 1363 1375 1400 1408 1414 1420 1426 1597 2707 2868 2897 2906 2907 2929 2951 2958 3001 3017 3022 3027 3040 3044 3088 3101", "structure_Å": "Pt1 0.00 0.00 3.37; C2 -0.38 -1.78 4.28; H3 0.61 -2.18 4.55; H4 -0.88 -2.44 3.56; H5 -1.00 -1.67 5.18; C6 -1.07 1.54 2.35; H7 -0.12 1.86 1.87; H8 -1.77 0.95 1.76; H9 -1.52 2.26 3.04; C10 -0.33 0.99 5.10; H11 0.11 2.00 5.01; H12 -1.41 1.07 5.29; H13 0.15 0.45 5.93; C14 4.74 -0.71 3.08; H15 4.51 0.15 3.73; H16 5.41 -0.34 2.29; H17 5.29 -1.46 3.67; C18 3.50 -1.28 2.50; C19 2.56 -0.45 1.67; H20 2.29 0.52 2.12; C21 1.39 -1.38 1.33; H22 0.33 -1.07 1.55; C23 1.83 -2.79 1.77; H24 1.04 -3.39 2.25; C25 3.08 -2.56 2.54; H26 3.62 -3.37 3.03; Si(s) 3.29 -0.16 -0.10; Pt(s) 1.27 -1.38 -0.95; Si(s) 2.09 -3.50 -0.04"}}, "notes": ["Pt(MeCp)(CH3)3* is taken as it lands from the gas, with no full bond from its Pt to the slab. A form with one may be much lower, and may be the one in which it lands on another face.", "Past the top further bonds part, to give Pt(CH3)2* + (MeCp)* + CH3*, so the path doesn't end at the equation's products, and any backward rate follows only from detailed balance."], "run_times": ["a search for a fragment's poses with the learned potential PET-MAD (122 atoms): 1,236 s on 16 vCPUs (AMD EPYC).", "a search for a step's saddles with the learned potential PET-MAD (122 atoms): 4,253 s on 16 vCPUs (Intel Xeon).", "rev-vdW-DF2 search for a saddle and its ends in our DFT code, with the learned potential PET-MAD choosing the steps, 3 runs (122 atoms): 509 to 19,845 s each on 16 vCPUs (AMD EPYC, Intel Xeon).", "rev-vdW-DF2 relaxation of a slab in our DFT code (96 atoms): 43 s on 16 vCPUs (AMD EPYC).", "rev-vdW-DF2 single point on a slab in our DFT code, with a search for lower electronic states, 3 runs (96 to 122 atoms): 36 to 891 s each on 16 vCPUs (AMD EPYC, Intel Xeon).", "r²SCAN+rVV10 single point on a slab in our DFT code, with a search for lower electronic states, 2 runs (96 to 122 atoms): 139 to 311 s each on 16 vCPUs (AMD EPYC).", "optB88-vdW single point on a slab in our DFT code, with a search for lower electronic states, 2 runs (96 to 122 atoms): 39 to 163 s each on 16 vCPUs (AMD EPYC, Intel Xeon).", "RPBE single point on a slab in our DFT code, with a search for lower electronic states, 2 runs (96 to 122 atoms): 25 to 137 s each on 16 vCPUs (AMD EPYC, Intel Xeon).", "searches for saddles and their ends with a learned potential, and not DFT (122 atoms): 35 s on one shared H100.", "rev-vdW-DF2 relaxation of a held top in our DFT code, with the learned potential PET-MAD choosing the steps (122 atoms): 121 s on 16 vCPUs (AMD EPYC).", "rev-vdW-DF2 force constants of an adsorbate by finite differences in our DFT code, 5 runs (122 atoms): 640 to 4,328 s each on 16 vCPUs (AMD EPYC, Intel Xeon)."]}